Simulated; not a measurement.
{"film": "amorphous In–W oxide (In:W = 14:1)", "defect": "one H in an oxygen vacancy", "series": "Single H atoms in oxygen vacancies in amorphous In–W oxide (In:W = 14:1), from site to site", "method": "Plane-wave PAW DFT in our DFT code, at the one k-point (¼, ¼, ¼) and at the film's own fixed lattice. r²SCAN found the structures, with the middle of a smooth cutoff at 330 eV in the searches and then at 540 eV. HSE06, DD-PBE0 and HISS are single points at those structures, at 510 eV. DD-PBE0 has 1/ε∞ = 0.24 of exact exchange, by the film's calculated ε∞, and HISS is a double range-separated hybrid. An even number of electrons was relaxed without spin, and then tested for a lower magnetic state in r²SCAN, but in the hybrids' single points only at saddles with a narrow gap, and where W has about a fifth or more of r²SCAN's highest filled level. \"HSE06, relaxed\" is no single point, but has each structure converged again in HSE06. At each charge DFT relaxed starting structures about the site, and for a full shell that stayed there a learned potential proposed more. The lowest form at the site was taken, which needn't be the lowest in the cell. Where hops were searched, it then settled, step by step, into any lower minimum that it reaches with its electrons kept, either over less than 0.2 eV or, if that minimum is no hop away, by a way no higher than its lowest hop. Values are for the settled form unless they say otherwise. No search was made for single electrons on one or two W ions, which r²SCAN may not hold. Only forms with the H on metal were searched, and a hydroxyl beside trapped electrons may lie lower, as one did by 1.1 eV in r²SCAN in a cell of amorphous SnO₂. Further electrons count as the defect's if a metal within 4.2 Å of the H has a good share of them, so their trap may be a new bond beside it. Some starts at −1 moved metals, an O or the H by 1 to 3 Å to make room for one, and how fast such a form arises is unknown. The learned potential followed up only the first round of those starts, and only where that gave a new or lower form. A formation energy has the Fermi level at the conduction edge, counts O from ½O₂ and H from ½H₂ at rest, and has Kumagai and Oba's correction for a charge's images. A level (q/q′) is the Fermi level at which those charges tie. Levels are counted from the same method's conduction edge in the perfect cell, with its atoms at rest, so a negative one is in the gap and a positive one in the band. That edge is at Γ, from a 2×2×2 mesh. Electrons that spread over more than a quarter of the atoms are the band's, and give no value. Atoms' shares and charges, lengths and harmonic wavenumbers are r²SCAN's. A free energy adds the ideal gas and three modes for each atom that comes or goes, and no other change in the film's vibrations or edges. To see whether the glass itself had relaxed, each full shell's form was undone, with any missing O put back in the best of up to 25 holes. A form one hop away wasn't, and may include such a gain. It's the end of one of the lowest few hops, and others may end lower. A metal counts as bonded to O and to H within 2.65 and 2.45 Å for In and 2.55 and 2.25 Å for W. A bond to O is broken or made if it passes that by 0.15 Å on both sides. Coordinates are in Å from the O, the vacant site, the H or the middle of two H.", "film's_making": "The film is modelled by 6 cubic and periodic cells of 156 atoms, with no surface and no hydrogen of their own. They're fully oxidised (In at +3, W at +6), so no cation dopes them, and they have no carriers. A learned potential cooled each from a melt, at 30 K/ps from 1,900 to 700 K, at no pressure. Its cations began mixed at random, and cells so small can't show whether they would separate. 1 more of this film's cells was dropped for beginning to crystallise. r²SCAN relaxed the cells to zero pressure, though a cube keeps a shear stress, mostly of 1 to 2 GPa, and aged them: it put a vacancy (neutral, and +2) or a proton at each O, or a hydride beside each metal atom, relaxed, undid that and relaxed again, and kept forms that were over 0.04 eV lower with no O–O or metal–metal bond. A wider search can still find lower ones. A sputtered or ALD film isn't made so, and its structure may differ.", "known_errors": "A random sample of defects was repeated, across some tens of amorphous oxides of In or Sn with various other cations. At the same structures, 34 r²SCAN levels differed in VASP by 0.03 eV, and 70 formation energies by 0.05 (root mean squares; 2 and 4% of the gap). From each method's conduction edge, 136 levels lay on average 0.53 eV higher in r²SCAN than in the RPA with G₀W₀'s edge, and 0.38 higher in HSE06 (20 and 14% of G₀W₀'s gap). DD-PBE0's and HISS's differed from the RPA's by 2 and 4% of it (root mean squares), though their gaps are 19 and 23% wider. None of those was a one-electron level, or that of a hydroxyl's own search. The following tests are of the same methods in amorphous In–Ga–Zn oxides, and not in this film. At 34 sites r²SCAN's search was repeated with twice the effort and another seed. Of their 60 forms, 49 kept their energy within 0.05 eV. Seven came out lower, by up to 0.4 eV (about 30% of r²SCAN's gap), and four higher, by up to 0.75. Forms in five compositions were relaxed again in cells eight times as large, in r²SCAN at the lower cutoff and with no new search. Some bare vacancies then gave their electrons to the band, and fell by 0.4 to 1.5 eV (30% of r²SCAN's gap or more), so the small cell can hold forms that a film wouldn't. They were all three neutral ones whose filled level lay within 0.3 eV of the conduction edge, three of 13 from there to 0.7, and seven of nine at +1 within 0.6, but none of 13 deeper forms. With electrons kept at the defect, 39 levels moved by 0.05 eV (root mean square; 4% of that gap), and 81 formation energies by 0.06, but 20 others, in which more than five atoms move over 0.5 Å, by 0.18 (15%). Those tests were made before starts that rearrange the film were added at −1. With about twice the starts, that form's energy then stayed within 0.05 eV at 11 of 16 sites, fell at two, by up to 0.7 eV (about half of r²SCAN's gap), and rose at three, by up to 0.5. In cells eight times as large, 20 forms with two electrons trapped beside one H were relaxed again too. Five of the nine whose filled level lay over r²SCAN's conduction edge or within 0.3 eV of it gave them to the band, but none of 11 deeper ones. With their electrons kept, their levels moved by 0.05 eV (root mean square; 3% of r²SCAN's gap).", "lab_check": "Nothing that this method gives for defects in this film has been checked against measurements. Against six measured amorphous oxides with Sn or Mg, HSE06's gaps were on average 31% too narrow, and HISS's and DD-PBE0's 12 and 15% off (root mean squares). What follows is of the same method in oxides of In, Ga and Zn alone. We found no measured thermodynamic level or formation energy of this defect in an amorphous film, so those and their trends with composition are unchecked. In crystalline ZnO, r²SCAN makes H on an O site a shallow donor, as is observed. Five of hydrogen's harmonic wavenumbers in crystalline ZnO and In₂O₃ were 5.3% from measured ones in r²SCAN (root mean square, with the stretches' anharmonicity taken out), which just misses our bar of 5%. This defect's two were 8% low and 5% high. HSE06's gap of amorphous InGaZnO₄ is 21% under measured ones, and DD-PBE0's and HISS's are 8 to 9% over.", "cell": {"atoms": "In56 W4 O96", "side_Å": 12.7, "film's_density_g/cm³": 7.04}, "site": "cell 4, site 150 (In4), an O that was chosen at random, apart from its cell's others", "that_O_in_the_perfect_film": {"its_metals_(and_how_many_O_each_has)": "In at 2.12 Å (5 O), In at 2.19 Å (5 O), In at 2.28 Å (6 O), In at 2.33 Å (6 O)", "Bader_charge_e": -1.27, "electron's_potential_energy_over_the_mean_at_O_eV": -0.2, "atoms_within_3.5_Å_xyz": "O 0.00 0.00 0.00; In 1.47 -0.80 -1.30; In -0.19 2.17 -0.12; In 0.14 0.20 2.27; In -2.02 -0.30 -1.11; O -1.30 1.46 -1.95; O 1.66 -1.35 1.96; O 0.04 -2.69 -1.27; O -2.70 1.24 0.19; O 1.67 2.26 -1.04; O -0.87 2.15 1.93; O 1.90 1.46 1.91; O -1.73 -0.72 2.67; O 0.86 -0.54 -3.28; O -2.79 -2.02 -0.21"}, "cell's_gap_eV": {"r²SCAN": 1.31, "HSE06": 2.3, "DD-PBE0": 2.9, "HISS": 3.25, "HSE06, relaxed": 2.4}, "calculated_static_permittivity_in_the_correction": 18.3, "charges": [{"charge": "+1", "starting_structures": "28", "hydrogen_is": "H on metal", "hydrogen": [{"nearest_O_Å": 2.391, "its_metals": "In at 1.88 Å (5 O), In at 1.91 Å (5 O)", "Bader_charge_e": -0.44}], "from_the_chosen_site_Å": 0.66, "film's_change": {"furthest_move": "O by 1.44 Å", "move_over_0.5_Å": "10 O and 2 In", "bonds_broken": "8 In–O", "bonds_made": "8 In–O"}, "atoms_within_3.5_Å_xyz": "H 0.00 0.00 0.00; In -0.44 1.69 -0.69; In -0.16 0.03 1.91; O -0.49 0.21 -2.33; O 1.59 1.35 1.57; O 1.38 -1.50 1.64; O -1.37 1.85 1.54; In 1.15 -1.19 -2.27; O -2.60 0.96 -0.66; O -2.01 -1.00 2.13; In -2.38 -0.74 -1.90; O 2.80 0.20 -1.59; O 1.40 2.47 -1.57; O -0.36 -2.89 -1.83", "H's_wavenumbers_cm⁻¹": [1438, 1083, 588], "formation_energy_eV": {"r²SCAN": 2.82, "HSE06": 2.78, "DD-PBE0": 3.06, "HISS": 3.42, "HSE06, relaxed": 2.83}, "of_which_the_images'_correction_in_r²SCAN_eV": 0.06, "a_lower_form_one_hop_away": {"hop": "H moves among the metals", "barrier_in_r²SCAN_eV": 0.84, "formation_energy_eV": {"r²SCAN": 2.16, "HSE06": 2.13, "DD-PBE0": 2.4, "HISS": 2.75, "HSE06, relaxed": 2.14}}, "to_add_for_a_free_energy_eV": {"note": "Those two gases can't be in equilibrium together. In H₂, water sets a far lower potential for O, which wasn't calculated."}}, {"charge": "0", "starting_structures": "9, of which 9 gave electrons to the conduction band", "no_form": "r²SCAN found none here, and the hybrids weren't tried."}, {"charge": "−1", "starting_structures": "106, of which 66 gave electrons to the conduction band, 2 went to another place or bonding and 5 trapped their charge elsewhere in the film", "hydrogen_is": "H on metal", "hydrogen": [{"nearest_O_Å": 2.547, "its_metals": "In at 1.76 Å (5 O), In at 2.22 Å (5 O)", "Bader_charge_e": -0.4}], "trapped_electrons": {"of_the_highest_filled_level": "In with 3 O has 23% (and gains 0.68 e), In with 5 O has 14% (and gains 0.41 e)", "closest_of_those_metals": "In–In at 2.79 Å, against 3.29 in the perfect film"}, "from_the_chosen_site_Å": 0.9, "film's_change": {"furthest_move": "O by 1.81 Å", "move_over_0.5_Å": "7 O and 2 In", "bonds_broken": "4 In–O", "bonds_made": "4 In–O"}, "atoms_within_3.5_Å_xyz": "H 0.00 0.00 0.00; In 0.81 -1.00 -1.21; In -0.60 2.11 0.37; O -2.00 1.14 -1.08; O 1.09 1.53 1.78; O 0.64 -1.48 2.11; O 0.94 2.34 -0.98; In -1.02 -0.23 2.66; O 2.74 0.37 -0.86; O -2.29 -1.48 1.22; O -0.67 -2.80 -0.99; O 0.01 -0.61 -3.13; O 2.01 -2.51 -0.31; O -1.73 1.81 2.19; In -3.23 -0.59 -0.57", "H's_wavenumbers_cm⁻¹": [1602, 712, 640], "trapped_electrons'_Kohn–Sham_level_eV": {"r²SCAN": -0.27, "HSE06": -0.77, "DD-PBE0": -1.36, "HISS": -1.25, "HSE06, relaxed": -0.88}, "formation_energy_eV": {"r²SCAN": 4.92, "HSE06": 4.76, "DD-PBE0": 4.46, "HISS": 5.08, "HSE06, relaxed": 4.69}, "of_which_the_images'_correction_in_r²SCAN_eV": 0.09, "to_add_for_a_free_energy_eV": {"note": "Those two gases can't be in equilibrium together. In H₂, water sets a far lower potential for O, which wasn't calculated."}}], "level_(+1/−1)_from_the_conduction_edge_eV": {"r²SCAN": 1.05, "HSE06": 0.99, "DD-PBE0": 0.7, "HISS": 0.83, "HSE06, relaxed": 0.93}, "that_level_with_the_lower_forms_one_hop_away_eV": {"r²SCAN": 1.38, "HSE06": 1.31, "DD-PBE0": 1.03, "HISS": 1.16, "HSE06, relaxed": 1.28}, "stable_charge_at_the_conduction_edge,_before_any_hop": {"r²SCAN": "+1", "HSE06": "+1", "DD-PBE0": "+1", "HISS": "+1", "HSE06, relaxed": "+1"}, "those_methods_agree_on_it": true, "notes": ["At charge +1, the film doesn't go back once the defect is undone, but in r²SCAN stays 0.35 eV over where it began.", "At charge −1, in r²SCAN, the highest filled level lies over the conduction edge or within 0.3 eV of it, so in a larger cell the band may take its electrons.", "At charge −1, a start whose charge was trapped further off, and so doesn't count as this defect's, lay 0.1 eV lower in the search."], "note_on_the_runs": "A run of rough relaxations has up to four, with the time of all and the steps of the longest.", "run_times": ["rough r²SCAN relaxations of a search, in our DFT code, 71 runs (156 atoms): 62 to 2,733 s each on 4 vCPUs (AMD EPYC, AMD EPYC 9755, Intel Xeon).", "relaxations with a learned potential, and not DFT, 2 runs (156 atoms): 7 to 8 s each on one shared H100.", "r²SCAN relaxation and single point, in our DFT code, 5 runs (156 atoms): 194 to 678 s each on 8 vCPUs (AMD EPYC, AMD EPYC 9755, Intel Xeon).", "single points in HSE06, DD-PBE0, HISS, with the search for lower states, in our DFT code, 4 runs (156 atoms): 39 to 54 s each on one H100.", "HSE06 relaxation and single point, in our DFT code, 4 runs (156 atoms): 23 to 46 s each on one H100.", "r²SCAN force constants by finite differences, in our DFT code, 3 runs (156 atoms): 145 to 332 s each on 8 vCPUs (AMD EPYC, AMD EPYC 9755, Intel Xeon).", "the molecule O₂ in each method, in our DFT code (2 atoms): 331 s on 8 vCPUs (AMD EPYC 9755).", "the molecule H₂ in each method, in our DFT code (2 atoms): 312 s on 8 vCPUs (Intel Xeon).", "single points in r²SCAN, HSE06, DD-PBE0, HISS, with the search for lower states, in our DFT code (156 atoms): 114 s on one H100.", "single points in HSE06, with the search for lower states, in our DFT code (156 atoms): 34 s on one H100."]}